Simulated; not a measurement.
{"material": "amorphous Ta₈₄Al₁₆ oxide", "family": "optical oxide films and glasses", "design": {"base": "Ta", "second": "Al", "second_percent": 16, "third": null, "third_percent": 0, "fourth": null, "fourth_percent": 0}, "nominal_atomic_percent": {"Al": 4.79, "O": 70.06, "Ta": 25.15}, "method": "One cell of this glass, which learned potentials quenched from the melt and DFT then relaxed. One cell's values scatter about the glass's. Springs kept the hot anions from pairing. So fast a quench leaves more disorder than a real glass has, and the composition may really crystallise or unmix. VASP then calculated the cells in r²SCAN+rVV10 at one k-point, without spin. A cell counts as relaxed if no force is over 0.15 eV/Å. A learned potential proposes how the ions follow a strain or a field, and directions in which it slides are pinned. That can leave one cell's modulus a fifth too high. The moduli are Voigt's averages, an upper bound. Neighbours are counted within 1.32 times the cation's usual distance to its three nearest anions, and their means are over the cations. The mean bond length averages each kind of bond's median. The formation energy is from the elements' crystals and molecules, whose runs had their own cutoff and k-meshes, with no correction. The electrons' responses are plain r²SCAN's. The spectrum is of independent electrons on a finer mesh, with the empty bands raised by HSE06's shift. Tauc's line is fitted where α is 30,000 to 200,000 per cm, and no gap is given where it ends well below the cells' lowest transitions. The index is at 633 nm, from ε∞ in a finite field, with that spectrum's dispersion.", "check_against_measurements": {"summary": "Against measurements on dense films and bulk glasses of oxides and oxynitrides, this method's mean error, and its root-mean-square error in a change, were: density 1% low and 5% (45 cases); Young's modulus 18% low and 21% (29 cases); index 1% high and 3% (34 cases); dielectric constant κ 3% low and 37% (76 cases); Tauc gap 13% low and 23% (31 cases, and 1 with no value). Over amorphous materials of all sorts, they were 1% high and 2% for 50 bond lengths, and 1% high and 13% for 53 coordination numbers. No formation energy or thermal conductivity was compared.", "properties": {"density": {"bar": "met", "least_change_taken_as_resolved": "12%"}, "Young's modulus": {"bar": "missed, with an error in a change of 21% (23% among films), against a bar of 11% and 64% for predicting no change", "least_change_taken_as_resolved": "26%"}, "refractive index": {"bar": "missed, with an error in a change of 4.1% among films, against a bar of 3.5% and 19% for predicting no change", "least_change_taken_as_resolved": "7%"}, "dielectric constant κ": {"bar": "missed, with an error in a change of 37% (45% among films), against a bar of 15% and 90% for predicting no change", "least_change_taken_as_resolved": "57%"}, "Tauc gap": {"bar": "missed, with an error in a change of 23%, against a bar of 9% and 39% for predicting no change", "least_change_taken_as_resolved": "26%"}, "mean bond length": {"bar": "missed, with an error in a change of 2.7% among films, against a bar of 2% and 22% for predicting no change", "least_change_taken_as_resolved": "4%"}, "mean coordination number": {"bar": "missed, with an error in a change of 13% (15% among films), against a bar of 10% and 69% for predicting no change", "least_change_taken_as_resolved": "17%"}}}, "atoms_in_the_cell": {"Al": 5, "O": 70, "Ta": 25}, "density_g_per_cm3": 6.592, "youngs_modulus_gpa": 72.689, "mean_coordination": 5.333, "mean_bond_length_angstrom": 1.919, "formation_energy_ev_per_atom": -3.033, "static_dielectric_constant": 15.707, "refractive_index": 1.972, "tauc_gap_ev": 4.822, "bulk_modulus_gpa": 49.645, "shear_modulus_gpa": 28.937, "electronic_dielectric_constant": 3.744, "hse06_gap_between_levels_at_gamma_ev": 4.943, "failures": [], "structure_from_the_learned_potential": {"cubic_cell_side_angstrom": 11.397, "positions_angstrom": {"Al": [[10.505, 8.096, 4.478], [4.277, 8.387, 7.571], [3.496, 8.435, 2.457], [11.1, 2.282, 2.479], [5.502, 6.565, 0.716]], "O": [[9.961, 7.866, 6.192], [6.171, 10.965, 2.784], [5.058, 8.702, 6.059], [3.949, 6.731, 1.591], [6.468, 10.021, 11.287], [2.569, 8.55, 7.411], [4.135, 7.485, 3.845], [7.78, 1.866, 7.843], [11.33, 8.405, 10.911], [5.758, 4.02, 8.57], [10.055, 0.232, 6.093], [4.545, 6.679, 7.997], [0.006, 9.811, 7.887], [8.115, 4.724, 6.631], [10.522, 9.8, 3.918], [8.775, 10.37, 8.242], [7.595, 3.494, 0.628], [2.354, 3.16, 11.318], [1.065, 9.756, 5.597], [7.62, 2.537, 4.991], [0.114, 7.59, 8.574], [3.244, 0.917, 1.827], [7.246, 11.289, 5.65], [1.822, 6.27, 10.088], [2.914, 8.651, 10.753], [3.489, 9.895, 3.522], [1.863, 8.45, 1.807], [1.271, 5.894, 1.18], [8.574, 3.983, 9.609], [8.621, 9.859, 1.697], [1.275, 3.018, 2.826], [5.346, 7.436, 10.525], [5.472, 5.049, 11.101], [1.397, 0.854, 10.869], [0.972, 3.848, 8.591], [2.132, 0.686, 4.491], [2.444, 5.324, 3.988], [1.257, 3.68, 6.016], [9.568, 7.397, 3.184], [8.487, 0.614, 3.281], [8.974, 7.916, 8.829], [6.846, 8.114, 3.506], [7.314, 6.092, 8.658], [1.083, 1.08, 6.737], [4.958, 0.97, 4.735], [8.036, 5.244, 3.933], [10.198, 5.547, 7.796], [10.673, 5.203, 10.419], [9.016, 5.499, 1.221], [3.965, 11.256, 10.606], [11.127, 0.881, 3.699], [4.752, 9.094, 1.349], [1.317, 6.167, 7.021], [10.197, 10.676, 10.442], [10.883, 1.591, 8.826], [3.723, 4.113, 2.018], [10.758, 0.73, 1.355], [4.873, 2.337, 0.047], [10.065, 2.95, 6.347], [7.368, 7.192, 6.144], [9.744, 3.075, 3.32], [7.023, 7.498, 1.162], [4.943, 9.419, 8.789], [6.095, 2.386, 2.684], [9.512, 2.131, 11.037], [0.696, 7.397, 4.95], [11.11, 3.483, 1.005], [5.349, 5.594, 4.783], [6.015, 5.345, 2.162], [10.64, 5.121, 4.843]], "Ta": [[0.426, 0.041, 5.282], [1.503, 7.628, 0.162], [3.203, 1.357, 0.037], [8.128, 6.485, 2.518], [8.454, 0.258, 7.008], [8.835, 6.743, 7.341], [0.45, 5.626, 8.989], [1.03, 5.379, 5.282], [6.676, 9.508, 1.668], [7.558, 3.72, 8.133], [5.909, 7.463, 5.014], [0.883, 8.248, 6.862], [0.216, 2.627, 7.325], [4.196, 5.624, 3.259], [5.605, 5.888, 9.271], [3.633, 0.272, 3.591], [10.353, 9.148, 9.251], [1.803, 4.116, 1.415], [10.901, 0.964, 10.619], [9.059, 3.864, 4.815], [4.663, 9.442, 10.603], [9.495, 4.038, 0.004], [5.862, 3.531, 1.161], [9.822, 10.99, 2.612], [6.753, 1.125, 4.053]]}}, "structure_relaxed_by_dft": {"cubic_cell_side_angstrom": 11.333, "positions_angstrom": {"Al": [[10.455, 8.042, 4.466], [4.289, 8.378, 7.498], [3.455, 8.393, 2.441], [11.041, 2.252, 2.464], [5.447, 6.543, 0.692]], "O": [[9.945, 7.8, 6.182], [6.069, 10.912, 2.789], [5.056, 8.723, 5.986], [3.875, 6.689, 1.56], [6.43, 10.007, 11.207], [2.584, 8.526, 7.408], [4.151, 7.457, 3.807], [7.732, 1.842, 7.821], [11.233, 8.346, 10.878], [5.674, 3.965, 8.512], [10.026, 0.237, 6.119], [4.566, 6.666, 7.858], [0.016, 9.76, 7.849], [8.091, 4.704, 6.588], [10.446, 9.753, 3.967], [8.718, 10.248, 8.215], [7.547, 3.502, 0.667], [2.363, 3.199, 11.257], [1.121, 9.71, 5.564], [7.551, 2.536, 5.0], [0.129, 7.532, 8.542], [3.22, 0.908, 1.784], [7.229, 11.191, 5.621], [1.872, 6.222, 10.057], [2.874, 8.635, 10.692], [3.436, 9.835, 3.512], [1.808, 8.413, 1.827], [1.191, 5.864, 1.208], [8.503, 3.962, 9.577], [8.569, 9.781, 1.707], [1.268, 2.994, 2.838], [5.28, 7.396, 10.432], [5.42, 5.018, 11.042], [1.372, 0.883, 10.783], [1.076, 3.804, 8.532], [2.121, 0.712, 4.446], [2.398, 5.293, 3.866], [1.242, 3.653, 5.933], [9.529, 7.359, 3.169], [8.419, 0.615, 3.251], [8.927, 7.788, 8.821], [6.83, 8.081, 3.468], [7.255, 6.0, 8.604], [1.116, 1.073, 6.751], [4.913, 0.967, 4.769], [7.968, 5.226, 3.899], [10.194, 5.443, 7.753], [10.655, 5.12, 10.341], [8.979, 5.491, 1.187], [3.933, 11.207, 10.504], [11.04, 0.881, 3.701], [4.71, 9.041, 1.33], [1.344, 6.133, 6.967], [10.126, 10.611, 10.387], [10.76, 1.648, 8.797], [3.765, 4.062, 2.002], [10.724, 0.717, 1.357], [4.88, 2.312, 0.019], [10.022, 2.92, 6.256], [7.358, 7.171, 6.118], [9.675, 3.065, 3.263], [6.969, 7.479, 1.116], [4.953, 9.398, 8.715], [6.042, 2.369, 2.697], [9.365, 2.083, 11.029], [0.724, 7.375, 4.905], [11.088, 3.408, 0.963], [5.298, 5.565, 4.8], [5.996, 5.374, 2.155], [10.56, 5.127, 4.821]], "Ta": [[0.452, 0.051, 5.275], [1.483, 7.581, 0.175], [3.179, 1.376, 11.331], [8.075, 6.47, 2.486], [8.413, 0.233, 7.005], [8.814, 6.648, 7.304], [0.506, 5.573, 8.937], [1.028, 5.359, 5.22], [6.632, 9.474, 1.649], [7.488, 3.695, 8.091], [5.893, 7.437, 4.988], [0.907, 8.208, 6.834], [0.227, 2.625, 7.286], [4.195, 5.585, 3.239], [5.527, 5.831, 9.194], [3.633, 0.272, 3.555], [10.279, 9.073, 9.199], [1.792, 4.108, 1.44], [10.805, 0.971, 10.585], [8.999, 3.84, 4.779], [4.635, 9.409, 10.524], [9.432, 3.996, 0.007], [5.799, 3.504, 1.172], [9.775, 10.917, 2.622], [6.7, 1.102, 4.077]]}}, "run_times": ["melt and quench on the learned potential PET-MAD-S 1.6 (with VASP's single points, to correct its pressure), 5 runs (100 to 101 atoms): 7,829 to 11,068 s each on 4 vCPUs (AMD EPYC).", "r²SCAN+rVV10 relaxation in VASP, 6 runs (100 to 101 atoms): 412 to 1,042 s each on 16 vCPUs (AMD EPYC, Intel Xeon).", "r²SCAN response to a field in VASP, 4 runs (100 to 101 atoms): 1,281 to 2,159 s each on 16 vCPUs (AMD EPYC, Intel Xeon).", "r²SCAN+rVV10 force constants in VASP, 4 runs (100 to 101 atoms): 504 to 894 s each on 16 vCPUs (AMD EPYC, Intel Xeon).", "r²SCAN+rVV10 elastic constants in VASP, 6 runs (100 to 101 atoms): 626 to 2,433 s each on 16 vCPUs (AMD EPYC, Intel Xeon).", "HSE06 levels in VASP, 4 runs (100 to 101 atoms): 233 to 467 s each on 16 vCPUs (AMD EPYC).", "r²SCAN optical spectrum in VASP, 4 runs (100 to 101 atoms): 417 to 936 s each on 16 vCPUs (AMD EPYC).", "melt and quench on the learned potential PET-MAD-S 1.6 (100 atoms): 6,715 s on 4 vCPUs (AMD EPYC).", "r²SCAN response to a field in VASP (again, by damped steps, as the Born charges had missed their sum rule) (100 atoms): 4,142 s on 16 vCPUs (AMD EPYC)."]}